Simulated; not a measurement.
{"material": "amorphous La₈₁Si₁₉ oxide", "nominal_atomic_percent": {"La": 31.21, "O": 61.46, "Si": 7.32}, "how_its_cells_were_made": "The learned potential PET-MAD-S 1.6 cooled 6 melts of about 102 atoms (starting temperature 3700 to 3800 K) at 80 to 83 K/ps, with its pressure corrected to DFT's, to 45% of their starting temperature, and then to 300 K in a few ps. VASP, in r²SCAN+rVV10 without spin, then relaxed each glass's atoms and volume at 0 K. Springs kept the hot anions from pairing. So fast a quench leaves more disorder than a real glass has, and the composition may really crystallise or unmix.", "cell": "Number 2 of 6. One cell's values scatter about the glass's.", "atoms_in_the_cell": {"La": 32, "O": 64, "Si": 8}, "structure": {"method": "A learned potential's quench, last relaxed in r²SCAN+rVV10 by our DFT code.", "cubic_cell_side_angstrom": 11.778, "positions_angstrom": {"La": [[7.71, 10.25, 2.74], [7.07, 11.38, 6.6], [9.56, 1.43, 4.62], [4.06, 10.19, 4.29], [11.64, 3.14, 6.69], [7.24, 11.01, 10.28], [10.03, 0.62, 1.09], [9.4, 8.63, 5.46], [0.27, 4.51, 3.39], [2.92, 1.53, 5.68], [9.27, 2.15, 9.13], [4.15, 8.45, 11.35], [2.82, 7.25, 2.57], [7.26, 5.83, 2.39], [3.15, 3.43, 1.15], [0.19, 11.6, 7.59], [0.96, 7.27, 5.96], [7.62, 4.5, 6.38], [0.55, 10.63, 4.36], [10.95, 7.83, 2.17], [6.0, 1.9, 3.88], [10.34, 8.65, 8.86], [5.55, 2.36, 8.84], [6.32, 7.94, 8.07], [2.58, 4.1, 8.69], [6.96, 2.55, 0.3], [0.77, 6.09, 11.37], [4.1, 5.03, 5.43], [4.5, 11.59, 0.92], [8.06, 5.71, 10.35], [0.87, 10.46, 11.54], [3.6, 10.88, 8.43]], "O": [[10.46, 6.88, 7.14], [10.84, 5.43, 1.35], [7.75, 6.19, 8.24], [10.32, 9.68, 3.25], [5.66, 6.6, 10.28], [1.92, 8.77, 4.27], [2.6, 0.17, 3.46], [5.8, 9.07, 5.53], [7.52, 7.83, 3.92], [0.37, 0.03, 2.18], [11.05, 6.89, 4.21], [3.02, 6.4, 7.29], [1.29, 8.05, 0.79], [0.45, 5.17, 8.02], [8.24, 0.95, 2.53], [4.4, 4.11, 10.56], [8.4, 9.27, 7.49], [10.14, 1.18, 7.16], [5.47, 3.94, 7.11], [2.47, 1.03, 0.93], [0.05, 1.17, 11.34], [8.59, 7.7, 1.16], [10.37, 3.64, 4.92], [2.03, 5.83, 4.43], [5.11, 2.19, 1.63], [2.56, 6.41, 9.89], [1.57, 3.56, 10.98], [10.76, 3.59, 11.15], [2.2, 3.61, 6.49], [5.02, 0.34, 5.61], [10.63, 8.59, 11.5], [5.81, 10.36, 8.43], [2.9, 10.44, 10.72], [3.76, 9.35, 1.87], [8.28, 8.49, 10.33], [7.45, 3.51, 9.85], [1.26, 8.15, 8.31], [6.26, 4.96, 0.41], [4.03, 6.17, 0.57], [2.33, 10.96, 6.44], [8.48, 10.85, 4.85], [8.61, 4.31, 0.8], [8.77, 10.28, 0.5], [5.83, 9.89, 11.7], [7.67, 2.03, 5.62], [3.4, 1.54, 8.24], [5.71, 11.28, 2.98], [9.77, 4.32, 7.92], [6.91, 4.44, 4.0], [0.22, 2.41, 9.05], [5.7, 0.91, 10.87], [6.29, 6.57, 5.99], [7.4, 0.95, 8.49], [4.99, 7.08, 3.78], [1.53, 2.52, 2.81], [10.48, 6.27, 9.71], [10.55, 2.86, 1.95], [4.1, 3.08, 4.3], [1.71, 5.25, 1.63], [11.47, 10.57, 9.57], [11.29, 9.67, 6.35], [8.66, 1.13, 11.14], [3.89, 8.42, 8.79], [0.4, 1.04, 5.41]], "Si": [[6.13, 7.65, 4.8], [5.02, 5.46, 11.25], [1.7, 0.98, 2.35], [0.29, 2.6, 10.66], [2.66, 7.38, 8.56], [10.18, 4.01, 0.9], [10.68, 5.65, 8.2], [9.02, 8.75, 11.75]]}}, "density": {"method": "The volume that VASP's r²SCAN+rVV10 gave after the learned potential's quench.", "known_error": "It was 4% from the measured density (root mean square) in 45 oxide glasses and dense films.", "g_per_cm3": 5.79}, "thermal_conductivity": {"method": "Calculated by the harmonic theory of Allen and Feldman, in r²SCAN+rVV10 without spin, by our plane-wave PAW DFT code. That relaxed the cell's atoms again at its volume, to 0.003 eV/Å, and found its force constants by perturbation theory, at 500 eV and Γ. They were interpolated to 4×4×4 wavevectors, with the long-ranged forces of the Born charges. A mode's diffusivity sums its couplings to the others by the heat flux, and we gave that sum's delta function a Gaussian's standard deviation of 0.82 meV, which is four spacings of the lower half of the modes. The modes have Bose–Einstein statistics, and the structure is frozen at every temperature. Anharmonicity, the long free paths of sound waves, any electrons' heat and a film's interfaces are left out.", "known_error": "It usually reads low, and it failed its check on films. For about 55 bulk oxide glasses at room temperature, it gave a median 0.8 of the measured value, and 0.65 to 1.1 for eight in ten. About a quarter of those were measured as diffusivities, which we multiplied by our own heat capacities. For 19 oxide and nitride films the median was 0.8 too, but that range was 0.5 to 1.6, and it predicted the changes between one laboratory's films no better than assuming none. In–Zn and In–Ga–Zn oxides read 0.45 to 0.75, and no oxide of Hf or Zr could be checked. Other temperatures are nearly unchecked, and the cold values can be much lower still, as Si₃N₄'s was at 100 K.", "cautions": ["Some of these results are doubtful; see the notes after them."], "at_300_k_w_per_m_k": 0.703, "along_x_y_and_z_at_300_k_w_per_m_k": [0.74, 0.67, 0.697], "by_temperature_w_per_m_k": {"100 K": 0.414, "150 K": 0.536, "200 K": 0.615, "250 K": 0.667, "300 K": 0.703, "400 K": 0.745, "500 K": 0.768, "600 K": 0.781}, "notes_on_the_results": {"cautions": ["In this cell, some interpolated modes away from Γ are imaginary, and are left out."]}}, "dielectric_response": {"method": "Perturbation theory in r²SCAN+rVV10 by our DFT code, on a shifted 2×2×2 mesh, with the ions' part from the harmonic modes at Γ. One soft mode can dominate that part in a cell.", "known_error": "These weren't themselves checked against measurements. In 356 oxide cells both constants were a median 2% above those of a method in VASP, whose static constant erred by about 25% against measured oxides. That one was 1.6 to 1.8 times too high for five of nine films with much La or Zr, and only 0.4 to 0.6 of the four highest measured constants, those of Nb₂O₅, SrTa₂O₆, LaLuO₃ and a bismuth borate.", "electronic_dielectric_constant": 3.96, "static_dielectric_constant": 23.8, "mean_born_charges_e": {"La": 4.04, "O": -2.42, "Si": 3.19}}, "run_times": ["r²SCAN+rVV10 relaxation, perturbation theory with a field and Allen–Feldman sums in our DFT code (104 atoms): 942 s on 16 vCPUs (AMD EPYC)."]}